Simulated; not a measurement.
{"material": "amorphous Be₀.₈Si₀.₂O₁.₂ on Si", "family": "amorphous insulators on silicon, germanium and other cubic channels", "design": {"channel": "Si", "host": "Be", "guest": "Si", "share": 0.2, "nitrogen": 0}, "what": "one periodic stack of amorphous Be₀.₈Si₀.₂O₁.₂ and Si(001), with two interfaces", "formula": "Be56O100Si102", "method": "A stack is periodic, with two abrupt interfaces on Si(001), and has no native oxide, interlayer, hydrogen or fixed charge. The insulator has just enough extra anions to take the electrons of the faces' cut bonds. The insulator was melted and quenched between the faces by the learned potential PET-MAD, with every mass set to 25 u, under restraints that keep the channel whole, its back bonds free of anions, the anions apart and the film unpolarised. Then r²SCAN relaxed it for up to about eight steps at one k-point, with the channel's inner planes held, and lined up the two sides by the potentials at their atoms. The insulator's edges are medians over 6 cells of the glass alone, which PET-MAD quenched and r²SCAN relaxed. They are from PBE0 with 1/ε∞ of exact exchange, in one snapshot of PET-MAD's zero-point and 300 K vibrations. The channel's edges are HSE06's at r²SCAN's lattice, with the valence edge raised as spin–orbit coupling raises r²SCAN's. The code is our DFT code, but for the channel's lattice and spin–orbit shift and the glass's ε∞, which are VASP's.", "check_against_measurements": {"summary": "This method failed its check, against internal photoemission from one group on 12 channels and photoemission from seven groups on silicon. Between channels, a change in the insulator's conduction edge over the channel's valence edge was 0.68 eV off (root mean square), where 0.5 was allowed and predicting no change gives 0.70. A change of insulator was 0.69 eV off for electrons, against 0.64, and 0.87 for holes, against 0.92. Without silica, both were about twice as far off as predicting no change. Against internal photoemission, the conduction edges of insulators other than silica lay 0.5 eV too low on silicon, on average, and 0.5 eV too high on germanium. Barriers for holes were 0.7 eV too high on average, and Al₂O₃'s and HfO₂'s on silicon 0.9 to 2.3 eV too high. Nine of the alloy channels weren't compared, SiGe among them. The channel's gap, which the barrier for electrons subtracts, is unchecked, as are the density, the permittivity and the bonds.", "properties": {}}, "caveats": ["The potential feels no long-range field, and it sets where the ions near the interface end up, and so the interface's dipole. Melting eight pairs again in r²SCAN moved their mean barriers by up to 0.7 eV, and the standard errors leave that out.", "A stack has a gap if r²SCAN gives it over 0.3 eV at its one k-point. The others are averaged in, and the mean is unsound if they are the majority.", "By our own rule, a cell is partly crystallised if its cations' strongest Bragg peak is over half a perfect crystal's. Glassy ones have 0.15 to 0.4 of it, and some lie between.", "The hybrid's gaps of these glasses can miss those of real films by about 2 eV either way. Silica's is 9.9 eV against a measured 8.9 (Afanas'ev and Stesmans, 2000)."], "this_stack": {"electron_barrier_ev": 1.353, "hole_barrier_ev": 5.885, "r2scan_gap_at_one_k_point_ev": 1.262}, "mean_of_all_stacks": {"electron_barrier_ev": 2.344, "hole_barrier_ev": 4.894, "percent_with_a_gap": 80.0}, "partly_crystallised": false, "strongest_bragg_peak_of_the_cations": 0.119, "mean_atom_of_the_channel_faces": {"bonds_to_insulator_anions": 2.0, "bonds_to_insulator_cations": 0.0, "bonds_along_the_face": 0.0, "share_with_under_four_bonds": 0.0}, "largest_force_left_ev_angstrom": 0.137, "quench_ps": 14.7, "structure_from_learned_potential": {"lattice_angstrom": [[10.88, 0.0, 0.0], [0.0, 10.88, 0.0], [0.0, 0.0, 30.726]], "sites_fractional": [["Si", 0.0163, 0.0318, 0.4478], ["Si", 0.2332, 0.2312, 0.4377], ["Si", 0.9781, 0.4782, 0.4376], ["Si", 0.2641, 0.766, 0.4395], ["Si", 0.4787, 0.9723, 0.447], ["Si", 0.7665, 0.273, 0.4379], ["Si", 0.5119, 0.5232, 0.4391], ["Si", 0.7242, 0.7246, 0.4454], ["Si", 0.1211, 0.3704, 0.3953], ["Si", 0.383, 0.1215, 0.3999], ["Si", 0.1132, 0.8771, 0.402], ["Si", 0.3722, 0.6277, 0.3952], ["Si", 0.6255, 0.3832, 0.396], ["Si", 0.8786, 0.1282, 0.3984], ["Si", 0.6255, 0.8743, 0.4014], ["Si", 0.8669, 0.6239, 0.3982], ["Si", 0.9988, 0.2471, 0.3518], ["Si", 0.2484, 0.9985, 0.3561], ["Si", 0.9974, 0.7493, 0.3557], ["Si", 0.2478, 0.4991, 0.3535], ["Si", 0.5016, 0.2494, 0.3548], ["Si", 0.7494, 0.9999, 0.3562], ["Si", 0.5021, 0.7538, 0.3537], ["Si", 0.7498, 0.5024, 0.3519], ["Si", 0.125, 0.125, 0.3098], ["Si", 0.375, 0.375, 0.3098], ["Si", 0.125, 0.625, 0.3098], ["Si", 0.375, 0.875, 0.3098], ["Si", 0.625, 0.125, 0.3098], ["Si", 0.875, 0.375, 0.3098], ["Si", 0.625, 0.625, 0.3098], ["Si", 0.875, 0.875, 0.3098], ["Si", 0.0, 0.0, 0.2656], ["Si", 0.25, 0.25, 0.2656], ["Si", 0.0, 0.5, 0.2656], ["Si", 0.25, 0.75, 0.2656], ["Si", 0.5, 0.0, 0.2656], ["Si", 0.75, 0.25, 0.2656], ["Si", 0.5, 0.5, 0.2656], ["Si", 0.75, 0.75, 0.2656], ["Si", 0.125, 0.375, 0.2213], ["Si", 0.375, 0.125, 0.2213], ["Si", 0.125, 0.875, 0.2213], ["Si", 0.375, 0.625, 0.2213], ["Si", 0.625, 0.375, 0.2213], ["Si", 0.875, 0.125, 0.2213], ["Si", 0.625, 0.875, 0.2213], ["Si", 0.875, 0.625, 0.2213], ["Si", 0.0, 0.25, 0.177], ["Si", 0.25, 0.0, 0.177], ["Si", 0.0, 0.75, 0.177], ["Si", 0.25, 0.5, 0.177], ["Si", 0.5, 0.25, 0.177], ["Si", 0.75, 0.0, 0.177], ["Si", 0.5, 0.75, 0.177], ["Si", 0.75, 0.5, 0.177], ["Si", 0.125, 0.125, 0.1328], ["Si", 0.375, 0.375, 0.1328], ["Si", 0.125, 0.625, 0.1328], ["Si", 0.375, 0.875, 0.1328], ["Si", 0.625, 0.125, 0.1328], ["Si", 0.875, 0.375, 0.1328], ["Si", 0.625, 0.625, 0.1328], ["Si", 0.875, 0.875, 0.1328], ["Si", 0.0019, 0.9989, 0.0865], ["Si", 0.2511, 0.2485, 0.089], ["Si", 0.004, 0.4977, 0.0874], ["Si", 0.2535, 0.747, 0.0849], ["Si", 0.5026, 0.9952, 0.0874], ["Si", 0.7528, 0.2465, 0.0879], ["Si", 0.4958, 0.5034, 0.0885], ["Si", 0.7534, 0.7458, 0.0894], ["Si", 0.1319, 0.3741, 0.0433], ["Si", 0.3738, 0.1202, 0.0448], ["Si", 0.1318, 0.8762, 0.0403], ["Si", 0.3716, 0.6135, 0.0382], ["Si", 0.6277, 0.3791, 0.0477], ["Si", 0.8708, 0.1199, 0.0412], ["Si", 0.6291, 0.8657, 0.0445], ["Si", 0.8778, 0.6222, 0.0441], ["Si", 0.0137, 0.2394, 0.0014], ["Si", 0.2263, 0.0345, 0.9952], ["Si", 0.99, 0.7597, 0.9999], ["Si", 0.2772, 0.4529, 0.9898], ["Si", 0.4929, 0.261, 0.0073], ["Si", 0.7743, 0.9595, 0.9974], ["Si", 0.5241, 0.7225, 0.9999], ["Si", 0.7297, 0.5172, 0.0008], ["O", 0.3007, 0.2368, 0.8977], ["O", 0.339, 0.3192, 0.6724], ["Be", 0.3893, 0.363, 0.5036], ["Si", 0.1715, 0.3753, 0.8106], ["O", 0.6308, 0.6221, 0.9837], ["O", 0.1531, 0.4752, 0.6951], ["Be", 0.4605, 0.9383, 0.5364], ["O", 0.1518, 0.7317, 0.6733], ["Be", 0.5246, 0.3891, 0.7313], ["O", 0.0279, 0.6212, 0.877], ["O", 0.1589, 0.1028, 0.728], ["Si", 0.9894, 0.5836, 0.5764], ["Be", 0.8053, 0.3722, 0.5835], ["O", 0.2911, 0.8996, 0.7201], ["O", 0.4805, 0.2146, 0.8336], ["Be", 0.8598, 0.3359, 0.9312], ["Be", 0.391, 0.8108, 0.5903], ["O", 0.9135, 0.5427, 0.7301], ["Si", 0.2608, 0.8671, 0.8618], ["O", 0.4687, 0.7852, 0.9568], ["O", 0.8166, 0.7579, 0.6881], ["O", 0.7781, 0.2148, 0.9152], ["Be", 0.8308, 0.5317, 0.9165], ["O", 0.6764, 0.3843, 0.8349], ["Be", 0.604, 0.2815, 0.8054], ["Be", 0.2811, 0.0281, 0.7401], ["Be", 0.1279, 0.598, 0.6559], ["Be", 0.0387, 0.2791, 0.5908], ["Be", 0.574, 0.0116, 0.6917], ["Be", 0.6929, 0.9539, 0.903], ["O", 0.982, 0.1397, 0.6672], ["Be", 0.2433, 0.0169, 0.5599], ["Be", 0.4925, 0.815, 0.6671], ["O", 0.617, 0.6218, 0.4549], ["O", 0.8628, 0.7773, 0.8287], ["O", 0.7548, 0.8454, 0.5801], ["Si", 0.2252, 0.107, 0.9001], ["Be", 0.7839, 0.682, 0.7988], ["Si", 0.4689, 0.2525, 0.6609], ["O", 0.3049, 0.3835, 0.7869], ["Be", 0.5794, 0.8003, 0.7515], ["Be", 0.8484, 0.1337, 0.8813], ["Be", 0.0303, 0.482, 0.8785], ["O", 0.267, 0.0292, 0.9437], ["O", 0.7016, 0.5435, 0.6965], ["O", 0.7079, 0.1708, 0.7892], ["Be", 0.6746, 0.024, 0.7807], ["O", 0.1715, 0.8116, 0.8964], ["O", 0.5945, 0.9594, 0.7393], ["O", 0.4081, 0.8302, 0.8703], ["O", 0.9784, 0.0227, 0.498], ["O", 0.5926, 0.0749, 0.8931], ["O", 0.5806, 0.1845, 0.9728], ["O", 0.1301, 0.584, 0.5542], ["Si", 0.242, 0.8445, 0.6752], ["Be", 0.8701, 0.4074, 0.7256], ["O", 0.5012, 0.2672, 0.5243], ["Be", 0.1367, 0.6094, 0.5042], ["O", 0.3791, 0.0799, 0.7689], ["Be", 0.0825, 0.1695, 0.7629], ["Si", 0.2201, 0.4005, 0.6542], ["Be", 0.2884, 0.7684, 0.5315], ["O", 0.7948, 0.6496, 0.8954], ["O", 0.0779, 0.229, 0.5445], ["O", 0.9823, 0.9373, 0.716], ["O", 0.5711, 0.3543, 0.6815], ["O", 0.394, 0.3559, 0.9853], ["O", 0.9226, 0.7158, 0.563], ["O", 0.5233, 0.2863, 0.7621], ["O", 0.1577, 0.969, 0.6558], ["Si", 0.0653, 0.0448, 0.691], ["Be", 0.6006, 0.6079, 0.731], ["O", 0.2754, 0.6266, 0.7528], ["O", 0.1362, 0.1223, 0.4487], ["Be", 0.8244, 0.6219, 0.7045], ["Be", 0.8807, 0.8113, 0.5984], ["Be", 0.4263, 0.2927, 0.8772], ["Be", 0.944, 0.5051, 0.779], ["Si", 0.3336, 0.7214, 0.7888], ["O", 0.8692, 0.3591, 0.7737], ["O", 0.4888, 0.2488, 0.6092], ["O", 0.0814, 0.1248, 0.8885], ["O", 0.0893, 0.4745, 0.7812], ["Be", 0.42, 0.214, 0.7853], ["O", 0.5143, 0.9963, 0.4968], ["O", 0.3372, 0.6907, 0.5691], ["O", 0.5623, 0.9833, 0.8178], ["O", 0.855, 0.5627, 0.8157], ["O", 0.3171, 0.9031, 0.5453], ["Be", 0.171, 0.5311, 0.7411], ["O", 0.8718, 0.3813, 0.4634], ["O", 0.6202, 0.8232, 0.8844], ["Be", 0.803, 0.7731, 0.5381], ["O", 0.0524, 0.5451, 0.4751], ["Be", 0.6437, 0.2634, 0.5153], ["O", 0.7808, 0.4557, 0.9544], ["Be", 0.6841, 0.7982, 0.6825], ["O", 0.0423, 0.6926, 0.9579], ["O", 0.9544, 0.8801, 0.632], ["O", 0.5589, 0.3134, 0.9041], ["O", 0.4364, 0.4717, 0.4793], ["O", 0.5712, 0.5716, 0.8793], ["O", 0.716, 0.9816, 0.9505], ["O", 0.454, 0.8138, 0.779], ["Be", 0.0644, 0.9518, 0.6139], ["Si", 0.849, 0.219, 0.7905], ["O", 0.312, 0.1393, 0.5594], ["O", 0.8868, 0.8637, 0.9876], ["O", 0.4962, 0.5181, 0.7447], ["O", 0.7764, 0.7688, 0.4912], ["O", 0.4988, 0.1203, 0.6799], ["O", 0.0061, 0.9865, 0.8141], ["O", 0.1342, 0.3153, 0.6257], ["Si", 0.6296, 0.1941, 0.9238], ["Si", 0.8757, 0.9247, 0.8293], ["Be", 0.9044, 0.2493, 0.6525], ["Be", 0.4721, 0.9705, 0.7747], ["Be", 0.8032, 0.4456, 0.8411], ["O", 0.8037, 0.9577, 0.7831], ["O", 0.3165, 0.3657, 0.5548], ["Be", 0.5328, 0.0927, 0.849], ["O", 0.7162, 0.4409, 0.6156], ["O", 0.8162, 0.9916, 0.872], ["O", 0.9013, 0.2796, 0.6051], ["Si", 0.7033, 0.4207, 0.6653], ["Be", 0.4393, 0.551, 0.8607], ["O", 0.7457, 0.3339, 0.5381], ["O", 0.6751, 0.6979, 0.7682], ["Be", 0.4891, 0.8147, 0.9116], ["O", 0.9412, 0.1438, 0.7569], ["O", 0.105, 0.0023, 0.5711], ["O", 0.9036, 0.1963, 0.8392], ["O", 0.8198, 0.3361, 0.6855], ["Be", 0.5979, 0.4271, 0.8757], ["O", 0.8901, 0.4276, 0.8853], ["O", 0.2268, 0.4665, 0.9411], ["Si", 0.4099, 0.2505, 0.5654], ["O", 0.0069, 0.5809, 0.628], ["O", 0.2519, 0.5299, 0.6286], ["O", 0.5614, 0.7382, 0.7021], ["Be", 0.9343, 0.9958, 0.7624], ["O", 0.6139, 0.9018, 0.6548], ["Be", 0.0439, 0.1337, 0.841], ["O", 0.9098, 0.4751, 0.5538], ["Be", 0.9268, 0.8459, 0.6798], ["Be", 0.8496, 0.4004, 0.5158], ["O", 0.144, 0.4069, 0.8614], ["O", 0.2733, 0.0164, 0.86], ["O", 0.3672, 0.8273, 0.6442], ["O", 0.3696, 0.8666, 0.4512], ["Be", 0.2128, 0.2657, 0.5337], ["O", 0.1228, 0.2302, 0.8046], ["O", 0.5152, 0.8776, 0.5774], ["Be", 0.0392, 0.0903, 0.5362], ["Be", 0.0896, 0.7072, 0.9117], ["Be", 0.2604, 0.3932, 0.8985], ["O", 0.2369, 0.8108, 0.8127], ["O", 0.1162, 0.1342, 0.9906], ["Be", 0.9004, 0.6622, 0.8597], ["Be", 0.2565, 0.581, 0.5821], ["O", 0.2256, 0.7156, 0.4899], ["O", 0.9706, 0.3035, 0.9574], ["O", 0.6863, 0.2036, 0.4731], ["Be", 0.5295, 0.8627, 0.8447], ["O", 0.3932, 0.6104, 0.818], ["Be", 0.6605, 0.6784, 0.8892], ["Be", 0.6355, 0.8861, 0.6004], ["O", 0.384, 0.429, 0.872], ["O", 0.271, 0.2854, 0.4853], ["Be", 0.3808, 0.5118, 0.7767]]}, "structure_after_r2scan": {"lattice_angstrom": [[10.88, 0.0, 0.0], [0.0, 10.88, 0.0], [0.0, 0.0, 30.726]], "sites_fractional": [["Si", 0.0178, 0.0367, 0.4487], ["Si", 0.2316, 0.2342, 0.4371], ["Si", 0.9765, 0.4801, 0.4382], ["Si", 0.2652, 0.7678, 0.439], ["Si", 0.4741, 0.9757, 0.4486], ["Si", 0.7651, 0.2756, 0.4377], ["Si", 0.5159, 0.527, 0.4393], ["Si", 0.7248, 0.7282, 0.4451], ["Si", 0.1193, 0.373, 0.3956], ["Si", 0.3815, 0.1231, 0.4003], ["Si", 0.1133, 0.8798, 0.403], ["Si", 0.3729, 0.6282, 0.3958], ["Si", 0.6256, 0.3855, 0.396], ["Si", 0.8789, 0.13, 0.3994], ["Si", 0.6237, 0.8787, 0.4031], ["Si", 0.8675, 0.6269, 0.3988], ["Si", 0.9988, 0.2474, 0.3519], ["Si", 0.2482, 0.9994, 0.356], ["Si", 0.9988, 0.7509, 0.3557], ["Si", 0.2485, 0.5, 0.3535], ["Si", 0.502, 0.2501, 0.3547], ["Si", 0.7496, 0.0007, 0.3564], ["Si", 0.5031, 0.7553, 0.3542], ["Si", 0.7512, 0.5036, 0.3519], ["Si", 0.125, 0.125, 0.3098], ["Si", 0.375, 0.375, 0.3098], ["Si", 0.125, 0.625, 0.3098], ["Si", 0.375, 0.875, 0.3098], ["Si", 0.625, 0.125, 0.3098], ["Si", 0.875, 0.375, 0.3098], ["Si", 0.625, 0.625, 0.3098], ["Si", 0.875, 0.875, 0.3098], ["Si", 0.0, 0.0, 0.2656], ["Si", 0.25, 0.25, 0.2656], ["Si", 0.0, 0.5, 0.2656], ["Si", 0.25, 0.75, 0.2656], ["Si", 0.5, 0.0, 0.2656], ["Si", 0.75, 0.25, 0.2656], ["Si", 0.5, 0.5, 0.2656], ["Si", 0.75, 0.75, 0.2656], ["Si", 0.125, 0.375, 0.2213], ["Si", 0.375, 0.125, 0.2213], ["Si", 0.125, 0.875, 0.2213], ["Si", 0.375, 0.625, 0.2213], ["Si", 0.625, 0.375, 0.2213], ["Si", 0.875, 0.125, 0.2213], ["Si", 0.625, 0.875, 0.2213], ["Si", 0.875, 0.625, 0.2213], ["Si", 0.0, 0.25, 0.177], ["Si", 0.25, 0.0, 0.177], ["Si", 0.0, 0.75, 0.177], ["Si", 0.25, 0.5, 0.177], ["Si", 0.5, 0.25, 0.177], ["Si", 0.75, 0.0, 0.177], ["Si", 0.5, 0.75, 0.177], ["Si", 0.75, 0.5, 0.177], ["Si", 0.125, 0.125, 0.1328], ["Si", 0.375, 0.375, 0.1328], ["Si", 0.125, 0.625, 0.1328], ["Si", 0.375, 0.875, 0.1328], ["Si", 0.625, 0.125, 0.1328], ["Si", 0.875, 0.375, 0.1328], ["Si", 0.625, 0.625, 0.1328], ["Si", 0.875, 0.875, 0.1328], ["Si", 0.0022, 0.9986, 0.0871], ["Si", 0.2503, 0.2495, 0.0895], ["Si", 0.0036, 0.4981, 0.0879], ["Si", 0.253, 0.7472, 0.0856], ["Si", 0.5025, 0.9955, 0.0882], ["Si", 0.7525, 0.2467, 0.0888], ["Si", 0.4955, 0.5033, 0.0893], ["Si", 0.7528, 0.7463, 0.0896], ["Si", 0.1311, 0.3754, 0.0437], ["Si", 0.3731, 0.1203, 0.046], ["Si", 0.1316, 0.8755, 0.0405], ["Si", 0.3707, 0.6137, 0.0392], ["Si", 0.6267, 0.3789, 0.0489], ["Si", 0.8703, 0.1204, 0.0425], ["Si", 0.6286, 0.8679, 0.0448], ["Si", 0.8771, 0.6218, 0.0445], ["Si", 0.0132, 0.2389, 0.0037], ["Si", 0.2254, 0.0365, 0.9977], ["Si", 0.9872, 0.7606, 0.0009], ["Si", 0.2769, 0.4559, 0.9922], ["Si", 0.4898, 0.2634, 0.0095], ["Si", 0.7757, 0.9627, 0.9997], ["Si", 0.5231, 0.7228, 0.0025], ["Si", 0.7262, 0.5183, 0.003], ["O", 0.3056, 0.2433, 0.8997], ["O", 0.3401, 0.3286, 0.6732], ["Be", 0.4041, 0.3544, 0.4991], ["Si", 0.1725, 0.3934, 0.8108], ["O", 0.6292, 0.6233, 0.9842], ["O", 0.1537, 0.4827, 0.6963], ["Be", 0.442, 0.9763, 0.5415], ["O", 0.1486, 0.7384, 0.6739], ["Be", 0.5261, 0.3924, 0.7327], ["O", 0.0261, 0.6306, 0.8766], ["O", 0.1587, 0.105, 0.7313], ["Si", 0.9872, 0.5898, 0.577], ["Be", 0.8066, 0.3756, 0.5838], ["O", 0.292, 0.9065, 0.7192], ["O", 0.4833, 0.2161, 0.8352], ["Be", 0.857, 0.3362, 0.9347], ["Be", 0.3867, 0.8186, 0.5874], ["O", 0.9076, 0.5502, 0.7322], ["Si", 0.2626, 0.8737, 0.8641], ["O", 0.4644, 0.786, 0.9596], ["O", 0.8148, 0.7651, 0.6879], ["O", 0.7771, 0.218, 0.9159], ["Be", 0.8335, 0.5333, 0.9205], ["O", 0.6764, 0.3886, 0.838], ["Be", 0.6077, 0.2866, 0.8083], ["Be", 0.2829, 0.0323, 0.7405], ["Be", 0.1253, 0.6049, 0.6562], ["Be", 0.0404, 0.2856, 0.5916], ["Be", 0.5694, 0.0176, 0.6923], ["Be", 0.6962, 0.9579, 0.9059], ["O", 0.981, 0.1477, 0.671], ["Be", 0.2434, 0.0158, 0.5629], ["Be", 0.4896, 0.8215, 0.6653], ["O", 0.6191, 0.6253, 0.4566], ["O", 0.8398, 0.7753, 0.8321], ["O", 0.7493, 0.8499, 0.5805], ["Si", 0.2301, 0.1137, 0.9031], ["Be", 0.7732, 0.6804, 0.8003], ["Si", 0.4689, 0.2596, 0.6615], ["O", 0.3018, 0.4021, 0.7861], ["Be", 0.5777, 0.8042, 0.7503], ["Be", 0.8462, 0.1349, 0.8823], ["Be", 0.0315, 0.4917, 0.8807], ["O", 0.2708, 0.0336, 0.9459], ["O", 0.6999, 0.5494, 0.6961], ["O", 0.7108, 0.1736, 0.7926], ["Be", 0.674, 0.0269, 0.7814], ["O", 0.1754, 0.8151, 0.8986], ["O", 0.5926, 0.9656, 0.7399], ["O", 0.4109, 0.8384, 0.8728], ["O", 0.9775, 0.0299, 0.4995], ["O", 0.5918, 0.0762, 0.8949], ["O", 0.5784, 0.187, 0.9748], ["O", 0.1287, 0.5929, 0.5553], ["Si", 0.2402, 0.8508, 0.6749], ["Be", 0.8715, 0.4129, 0.7268], ["O", 0.5016, 0.2708, 0.5259], ["Be", 0.1341, 0.6118, 0.5042], ["O", 0.3812, 0.0807, 0.7705], ["Be", 0.0845, 0.1668, 0.7681], ["Si", 0.2195, 0.4077, 0.6551], ["Be", 0.2926, 0.7649, 0.5296], ["O", 0.7943, 0.6499, 0.8995], ["O", 0.0795, 0.2422, 0.5442], ["O", 0.981, 0.94, 0.716], ["O", 0.5742, 0.3567, 0.6833], ["O", 0.3917, 0.3567, 0.9862], ["O", 0.9184, 0.7207, 0.5643], ["O", 0.5265, 0.2918, 0.7647], ["O", 0.155, 0.9768, 0.657], ["Si", 0.0645, 0.0502, 0.6934], ["Be", 0.5978, 0.613, 0.7293], ["O", 0.2754, 0.6358, 0.7538], ["O", 0.1387, 0.1268, 0.4534], ["Be", 0.8201, 0.6299, 0.7057], ["Be", 0.8766, 0.8195, 0.5982], ["Be", 0.4293, 0.2963, 0.8787], ["Be", 0.9404, 0.513, 0.7805], ["Si", 0.3348, 0.7293, 0.7898], ["O", 0.8731, 0.3589, 0.7739], ["O", 0.4934, 0.2592, 0.6104], ["O", 0.0877, 0.1428, 0.8919], ["O", 0.0861, 0.4898, 0.7826], ["Be", 0.4303, 0.2085, 0.7864], ["O", 0.5017, 0.0097, 0.4984], ["O", 0.3449, 0.6894, 0.5681], ["O", 0.562, 0.984, 0.8195], ["O", 0.8495, 0.5633, 0.8174], ["O", 0.3028, 0.8965, 0.5478], ["Be", 0.1719, 0.5402, 0.7419], ["O", 0.8691, 0.3839, 0.4642], ["O", 0.6218, 0.8276, 0.8894], ["Be", 0.7995, 0.7782, 0.538], ["O", 0.0486, 0.5386, 0.4785], ["Be", 0.6448, 0.2676, 0.5156], ["O", 0.7778, 0.4542, 0.9564], ["Be", 0.6823, 0.8061, 0.6813], ["O", 0.0363, 0.6938, 0.9578], ["O", 0.9518, 0.8896, 0.6314], ["O", 0.5588, 0.3147, 0.906], ["O", 0.4478, 0.471, 0.4809], ["O", 0.5709, 0.5767, 0.8816], ["O", 0.7214, 0.9939, 0.9522], ["O", 0.4522, 0.8189, 0.7769], ["Be", 0.061, 0.9657, 0.6149], ["Si", 0.8527, 0.2204, 0.7923], ["O", 0.3571, 0.1031, 0.565], ["O", 0.885, 0.8649, 0.9879], ["O", 0.4959, 0.5226, 0.7442], ["O", 0.7789, 0.7717, 0.4912], ["O", 0.4934, 0.1275, 0.6818], ["O", 0.003, 0.9544, 0.8101], ["O", 0.1304, 0.3197, 0.6289], ["Si", 0.6295, 0.1945, 0.9263], ["Si", 0.8704, 0.9202, 0.829], ["Be", 0.9095, 0.2579, 0.6539], ["Be", 0.4725, 0.9698, 0.7758], ["Be", 0.8028, 0.4498, 0.8451], ["O", 0.7972, 0.957, 0.7832], ["O", 0.3053, 0.3428, 0.5607], ["Be", 0.5338, 0.094, 0.8508], ["O", 0.7162, 0.4428, 0.6161], ["O", 0.8166, 0.995, 0.8717], ["O", 0.903, 0.2824, 0.6061], ["Si", 0.7042, 0.4251, 0.6658], ["Be", 0.4414, 0.5576, 0.8612], ["O", 0.7465, 0.3367, 0.5392], ["O", 0.6724, 0.6999, 0.7666], ["Be", 0.4874, 0.8208, 0.9154], ["O", 0.945, 0.1388, 0.7618], ["O", 0.1054, 0.0235, 0.5738], ["O", 0.9068, 0.2076, 0.8422], ["O", 0.8229, 0.3442, 0.6862], ["Be", 0.5956, 0.4313, 0.8789], ["O", 0.8937, 0.4329, 0.8878], ["O", 0.2293, 0.4724, 0.9424], ["Si", 0.4125, 0.2418, 0.5668], ["O", 0.0046, 0.5861, 0.6288], ["O", 0.2483, 0.5364, 0.6289], ["O", 0.5596, 0.7441, 0.7006], ["Be", 0.9358, 0.9864, 0.7645], ["O", 0.6108, 0.9111, 0.655], ["Be", 0.0509, 0.2023, 0.8508], ["O", 0.9095, 0.4784, 0.5552], ["Be", 0.9266, 0.8516, 0.6792], ["Be", 0.8492, 0.4041, 0.516], ["O", 0.1441, 0.4149, 0.8625], ["O", 0.2735, 0.0229, 0.8625], ["O", 0.3626, 0.8311, 0.6433], ["O", 0.3692, 0.8661, 0.4544], ["Be", 0.2028, 0.2958, 0.5293], ["O", 0.1222, 0.2477, 0.8066], ["O", 0.5071, 0.8944, 0.5783], ["Be", 0.0407, 0.1024, 0.5355], ["Be", 0.088, 0.7136, 0.9128], ["Be", 0.2657, 0.3997, 0.9008], ["O", 0.2409, 0.8178, 0.8149], ["O", 0.1137, 0.1332, 0.9909], ["Be", 0.8937, 0.666, 0.8622], ["Be", 0.2551, 0.5917, 0.583], ["O", 0.2252, 0.7123, 0.4891], ["O", 0.9688, 0.3034, 0.9596], ["O", 0.6855, 0.2081, 0.4739], ["Be", 0.5353, 0.8709, 0.8503], ["O", 0.397, 0.6184, 0.8185], ["Be", 0.6599, 0.6813, 0.8947], ["Be", 0.6296, 0.8966, 0.599], ["O", 0.3875, 0.4339, 0.8723], ["O", 0.2745, 0.2947, 0.4846], ["Be", 0.3814, 0.5227, 0.7761]]}, "definitions": "The barrier for holes is the channel's valence edge less the insulator's, and that for electrons is the insulator's conduction edge less the channel's. By our own rule, the glass's valence edge passes over one filled level for every 20 anions, which in oxides usually puts it 0.2 to 0.7 eV under the highest, and with nitrogen can put it further. Its conduction edge passes over up to as many empty levels that are spread over fewer than ten atoms.", "run_times": ["r²SCAN and HSE06 on the channel's crystal in our DFT code (8 atoms): 26 s on 16 vCPUs (Intel Xeon).", "melt, quench and vibrations of the glass with PET-MAD, 6 runs (143 atoms): 2,353 to 3,556 s each on 4 vCPUs (AMD EPYC).", "r²SCAN relaxation of the glass in our DFT code, 6 runs (143 atoms): 131 to 321 s each on 16 vCPUs (AMD EPYC, Intel Xeon).", "levels of the glass in our DFT code, once with HSE06 and twice with dielectric-dependent PBE0, 6 runs (143 atoms): 154 to 404 s each on 16 vCPUs (AMD EPYC, Intel Xeon).", "melt and quench of the insulator on the channel with PET-MAD, 10 runs (258 atoms): 730 to 1,785 s each on 16 vCPUs (AMD EPYC, Intel Xeon).", "r²SCAN relaxation of the stack in our DFT code, 10 runs (258 atoms): 112 to 504 s each on 16 vCPUs (AMD EPYC, Intel Xeon)."]}